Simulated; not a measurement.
{"series": "H2O* → OH* + H* on PtSi(011)", "what_changes": "the layer that covers the face", "about": "These values are gathered from the members' own records, and the series may have further members that aren't given here. A pair of members is compared in the methods that have both. The methods disagree on it if two put it in opposite orders, each by more than any stated margin, and it's otherwise too close to tell if one is within that margin. Signs are counted likewise. A percentage is null where the mean size is within the margin. Agreement between methods doesn't show that they're right.", "quantities": [{"quantity": "the top above the free molecule, in eV", "methods_and_checks": ["Plane-wave PAW DFT. rev-vdW-DF2 made the structures and vibrations, from starts that learned potentials proposed, and r²SCAN+rVV10, optB88-vdW and RPBE are single points on those structures. optB88-vdW is close kin to rev-vdW-DF2, so their agreement shows little. RPBE has no dispersion, so it binds large fragments too weakly, to the slab and to each other. A star marks what is adsorbed. Energies are electronic, with no zero-point energy unless they say so. PET-MAD ran with D3 dispersion. A covered cell keeps its whole layer, and no barrier to getting through that is counted. Against 15 barriers of small molecules on Ru, Rh, Ir and NiAl, derived from measurements (three are those of functionals that match molecular beams, one of them RPBE), the mean absolute error was 0.41 eV (46% of the mean size) in rev-vdW-DF2, 0.50 (55%) in r²SCAN+rVV10, 0.35 (39%) in optB88-vdW and 0.16 (18%) in RPBE. On average rev-vdW-DF2 put the 7 from the gas 0.56 eV (77%) too low, the 5 splittings on the surface 0.29 eV (31%) too low and the 3 recombinations 0.28 eV (22%) too high. In rev-vdW-DF2, 29 differences between them of over 0.2 eV (0.87 on average) were 58% off, and 86% had the right sign. So rev-vdW-DF2 missed our pass mark (0.2 eV and 25%, with differences under 50% off and 85% right in sign). RPBE met it. Trends between faces are barely tested. No measured case had a halogen, a precursor or a large ligand, or was on Mo or a silicide. That check is of clean faces. Among spectators only two values were checked, water's binding among O on Ru and CO's barrier to burning among O on Rh (with 0.44 of a layer, against the measured 0.5), and the mean absolute error was 0.18 eV (20% of the mean size) in rev-vdW-DF2, 0.33 (37%) in r²SCAN+rVV10, 0.18 (21%) in optB88-vdW and 0.27 (30%) in RPBE. These are too few for a pass."], "members": [{"member": "none", "rev-vdW-DF2": -0.24, "r²SCAN+rVV10": -0.4, "optB88-vdW": -0.19, "RPBE": 0.2}, {"member": "O*, 12 in the cell, or 7.6 a nm²", "note": "Its own record lists doubts. ", "rev-vdW-DF2": -0.33, "r²SCAN+rVV10": -0.36, "optB88-vdW": -0.34, "RPBE": 0.28}, {"member": "Si*, 25 in the cell, or 15.8 a nm²", "note": "Its own record lists doubts.", "rev-vdW-DF2": -0.17, "r²SCAN+rVV10": -0.24, "optB88-vdW": -0.17, "RPBE": 0.27}], "agreement": {"margin": 0.05, "all methods but RPBE": {"on_each_member's_sign": {"agree": 3, "disagree": 0}, "on_each_pair's_order": {"agree": 1, "disagree": 0, "too_close_to_tell": 2}}, "all methods": {"on_each_member's_sign": {"agree": 0, "disagree": 3}, "on_each_pair's_order": {"agree": 0, "disagree": 1, "too_close_to_tell": 2}}, "r²SCAN+rVV10 against rev-vdW-DF2": {"on_each_member's_sign": {"agree": 3, "disagree": 0}, "on_each_pair's_order": {"agree": 2, "disagree": 0, "too_close_to_tell": 1}, "mean_difference": -0.0867, "mean_absolute_difference_as_percent_of_the_mean_size": 35.1, "mean_absolute_difference_in_changes_between_members_as_percent_of_their_mean_size": 81.3}, "optB88-vdW against rev-vdW-DF2": {"on_each_member's_sign": {"agree": 3, "disagree": 0}, "on_each_pair's_order": {"agree": 2, "disagree": 0, "too_close_to_tell": 1}, "mean_difference": 0.0133, "mean_absolute_difference_as_percent_of_the_mean_size": 8.1, "mean_absolute_difference_in_changes_between_members_as_percent_of_their_mean_size": 37.5}, "RPBE against rev-vdW-DF2": {"on_each_member's_sign": {"agree": 0, "disagree": 3}, "on_each_pair's_order": {"agree": 1, "disagree": 1, "too_close_to_tell": 1}, "mean_difference": 0.497, "mean_absolute_difference_as_percent_of_the_mean_size": 201.4, "mean_absolute_difference_in_changes_between_members_as_percent_of_their_mean_size": 106.3}}}]}